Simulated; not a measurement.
{"formula": "GeTeSe", "space_group": "Pmm2", "property": "relaxed structure and formation energy", "method": {"name": "r²SCAN+rVV10", "program": "dft", "known_error": "On layered crystals in our tests, it missed measured formation enthalpies by 0.08 eV per atom and volumes by 1.9% on average. Its competing phases and elements may have used any of our builds. Put on one zero, their energies agreed within 0.13 meV per atom in nine of ten, but about one magnetic run in fifty ended in another state."}, "notes": ["A learned potential took the relaxation's first steps, and DFT finished it. No distortion of lower symmetry was looked for, except any that an order of spins or orbitals brings, so the crystal may be unstable against one.", "The values with spin–orbit coupling rest on a further run, with no atom moved. All the others leave it out.", "The hull is built from a list of measured and predicted phases of these elements, in the same method. Most of those were relaxed by a learned potential and then loosely by DFT, which in a few left the potential's cell as it was.", "The states at the Fermi level are averaged over about 0.1 eV.", "The formation energy is relative to diamond Ge, trigonal Te and trigonal Se.", "Our list of phases has no other structure of this formula, so none was compared."], "structure": {"cell": {"a": 3.701, "b": 3.928, "c": 5.898}, "sites": [["Ge", "1a", 0, 0, 0], ["Te", "1b", 0, 0.5, 0.2921], ["Se", "1c", 0.5, 0, 0.7395]], "relaxed_in": "r²SCAN+rVV10", "before_relaxation": {"source": "a calculated one from the Alexandria database", "space_group": "Pmm2", "cell": {"a": 3.699, "b": 4.025, "c": 6.006}, "sites": [["Ge", "1a", 0, 0, 0], ["Te", "1b", 0, 0.5, 0.2929], ["Se", "1c", 0.5, 0, 0.737]]}}, "values": {"formation_energy_eV_per_atom": -0.102, "energy_above_hull_meV_per_atom": 71, "cohesive_energy_eV_per_atom": 3.19, "band_gap_eV": 0.0, "states_at_fermi_level_per_eV_per_atom": 0.28, "unenhanced_sommerfeld_coefficient_mJ_per_K2_per_mol_of_atoms": 0.65, "density_g_per_cm3": 5.41, "volume_Å3_per_atom": 28.58, "magnetic_order": "none", "formation_energy_with_spin_orbit_eV_per_atom": -0.103, "band_gap_with_spin_orbit_eV": 0.0, "states_at_fermi_level_with_spin_orbit_per_eV_per_atom": 0.26, "dimensions_of_bonding": 2, "is_polar": true, "nearest_neighbours_Å": {"Ge–Se": 2.41, "Ge–Te": 2.61}, "neighbours": {"Ge": "2 Se at 2.41 Å and 2 Te at 2.61 Å [GeSe₂Te₂ tetrahedron, angles 97 to 115°]", "Te": "2 Ge at 2.61 Å (97° apart)", "Se": "2 Ge at 2.41 Å (101° apart)"}, "shortest_distances_of_other_pairs_Å": {"Ge–Ge": 3.7}, "lowest_mixture_of_other_formulas": [{"formula": "GeSe2", "space_group": "I-42d", "share_of_atoms": 0.5, "formation_energy_eV_per_atom": -0.301, "structure_is_from": "the Materials Project"}, {"formula": "GeTe", "space_group": "R-3m", "share_of_atoms": 0.333, "formation_energy_eV_per_atom": -0.069, "structure_is_from": "Alexandria"}, {"formula": "Te", "share_of_atoms": 0.167}], "energy_above_that_mixture_meV_per_atom": 71}, "measured": ["Measured on GeSeTe (α): density 5.6 g/cm³.", "Measured on GeSeTe (β): density 5.2 g/cm³ (phase obtained by shock compression)."], "notes_on_the_results": {"notes": ["Through its 2 Te and 2 Se, Ge shares corners with 4 Ge (Ge–Se/Te–Ge 97 to 101°).", "The strongest bonds, judged by their lengths, form layers, and the shortest contact between those is Te–Se at 3.77 Å.", "No moments survive from a start with parallel spins.", "Its electrons could fill whole bands, but these overlap the next by at least 1.28 eV."]}, "run_times": {"relaxation_and_ground_state": ["The learned potential PET-MAD, first guess at the structure, which DFT may not use (3 atoms): 9 s on 4 vCPUs (AMD EPYC).", "r²SCAN+rVV10 single point, 3 runs (3 atoms): from 7 s (90 k-points, spin-polarised) to 11 s (392 k-points, spin-polarised, light settings) on 4 vCPUs (AMD EPYC), summing to 26 s.", "r²SCAN+rVV10 relaxation (3 atoms, 392 k-points, 9 steps): 25 s on 4 vCPUs (AMD EPYC).", "r²SCAN+rVV10 relaxation (3 atoms, 2,304 k-points, 7 steps): 22 s on 16 vCPUs (AMD EPYC).", "r²SCAN+rVV10 single point with band energies (3 atoms, 540 k-points, bands at 389 k-points): 19 s on 4 vCPUs (AMD EPYC).", "r²SCAN+rVV10 single point with density of states (3 atoms, 1,728 k-points): 30 s on 4 vCPUs (AMD EPYC).", "r²SCAN+rVV10+SOC single point with density of states (3 atoms, 1,728 k-points): 23 s on 16 vCPUs (AMD EPYC).", "Together these used 19 vCPU-minutes."]}}